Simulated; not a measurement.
{"formula": "RbTlCu2Se2", "space_group": "Cmcm", "property": "relaxed structure and formation energy", "method": {"name": "r²SCAN+rVV10", "program": "our DFT code"}, "notes": ["A learned potential took the relaxation's first steps, and DFT finished it. No distortion of lower symmetry was looked for, except any that an order of spins or orbitals brings, so the crystal may be unstable against one.", "The values with spin–orbit coupling rest on a further run, with no atom moved. All the others leave it out. In our tests on six compounds, our DFT code and VASP differed by 0.01 eV per atom on average in the coupling's effect on the formation energy.", "The hull is built from a list of measured and predicted phases of these elements, in the same method. Most of those were relaxed by a learned potential and then loosely by DFT, which in a few left the potential's cell as it was.", "In our tests the cohesive energies of 22 transition metals missed by 0.4 eV per atom on average, and a compound carries its elements' errors in proportion.", "Without spin–orbit coupling, which lowers free atoms of Tl, Pb, Bi and Po, the cohesive energy is too high.", "The formation energy is relative to bcc Rb, hcp Tl, fcc Cu and trigonal Se.", "Our list of phases has no other structure of this formula, so none was compared.", "r²SCAN+rVV10 puts Cu's and Ag's filled d levels too high, so such a compound's gap is typically 0.6 to 1.1 eV too narrow, and can close.", "With spin–orbit coupling a gap in r²SCAN+rVV10 is usually too narrow, so it needn't be nearer the real one than the gap without."], "structure": {"cell": {"a": 9.271, "b": 13.309, "c": 5.244}, "sites": [["Rb", "4c", 0, 0.1583, 0.25], ["Tl", "4c", 0, 0.6389, 0.25], ["Cu", "8e", 0.2747, 0, 0], ["Se", "8g", 0.2421, 0.3619, 0.25]], "relaxed_in": "r²SCAN+rVV10", "before_relaxation": {"source": "a calculated one from the Alexandria database", "space_group": "Cmcm", "cell": {"a": 9.617, "b": 14.213, "c": 5.274}, "sites": [["Rb", "4c", 0, 0.1681, 0.25], ["Tl", "4c", 0, 0.6233, 0.25], ["Cu", "8e", 0.2672, 0, 0], ["Se", "8g", 0.2419, 0.3684, 0.25]]}}, "values": {"formation_energy_eV_per_atom": -0.523, "energy_above_hull_meV_per_atom": 57, "cohesive_energy_eV_per_atom": 3.33, "band_gap_eV": 0.95, "gap_is_direct": false, "least_direct_gap_eV": 1.21, "density_g_per_cm3": 5.9, "volume_Å3_per_atom": 26.96, "magnetic_order": "none", "formation_energy_with_spin_orbit_eV_per_atom": -0.502, "band_gap_with_spin_orbit_eV": 0.81, "least_direct_gap_with_spin_orbit_eV": 1.05, "dimensions_of_bonding": 3, "is_polar": false, "nearest_neighbours_Å": {"Cu–Se": 2.26, "Tl–Cu": 3.08, "Rb–Se": 3.52}, "neighbours": {"Rb": "6 Se (2 at 3.52 and 4 at 3.56 Å), 4 Cu at 3.56 Å and 2 Tl at 3.76 Å", "Tl": "4 Cu at 3.08 Å, 4 Se at 3.45 Å and 2 Rb at 3.76 Å [2 more Se at 3.81 Å]", "Cu": "2 Se at 2.26 Å (172° apart), 2 Cu at 2.62 Å and 2 Tl at 3.08 Å", "Se": "2 Cu at 2.26 Å (71° apart), 2 Tl at 3.45 Å and 3 Rb (1 at 3.52 and 2 at 3.56 Å)"}, "lowest_mixture_of_other_formulas": [{"formula": "RbCu2Se2", "space_group": "I4/mmm", "share_of_atoms": 0.476, "formation_energy_eV_per_atom": -0.65, "structure_is_by_analogy": true}, {"formula": "Tl2Se", "space_group": "P3", "share_of_atoms": 0.214, "formation_energy_eV_per_atom": -0.424, "structure_is_by_analogy": true}, {"formula": "Rb3TlSe3", "space_group": "P2_1/c", "share_of_atoms": 0.167, "formation_energy_eV_per_atom": -1.076, "structure_is_from": "Alexandria"}, {"formula": "Cu", "share_of_atoms": 0.143}], "energy_above_that_mixture_meV_per_atom": 57}, "notes_on_the_results": {"notes": ["Through its 4 Se, Tl shares edges with 2 Tl. That count leaves out Rb and Cu.", "No moments survive from a start with parallel spins.", "The band gap is indirect, from a point near k = (0, 0, 0.07) to the zone-boundary point k = (0, 1, 0). The least direct gap lies at a point near k = (0, 1, 0.1). Here k is in the reciprocal axes of the conventional cell."], "on_the_method": {"known_error": "On compounds with a large volume per atom in our tests, it missed measured formation enthalpies by 0.06 eV per atom and volumes by 1.7% on average. Its competing phases and elements may have used any of our builds. Put on one zero, their energies agreed within 0.13 meV per atom in nine of ten, but about one magnetic run in fifty ended in another state."}}, "run_times": {"relaxation_and_ground_state": ["The learned potential PET-MAD, first guess at the structure, which DFT may not use (12 atoms): 10 s on 4 vCPUs (Intel Xeon).", "Our DFT code, r²SCAN+rVV10 single point, 4 runs (12 atoms): from 14 s (45 k-points) to 29 s (128 k-points) on 4 vCPUs (Intel Xeon), summing to 93 s.", "Our DFT code, r²SCAN+rVV10 relaxation (12 atoms, 32 k-points, 6 steps): 26 s on 4 vCPUs (Intel Xeon).", "Our DFT code, r²SCAN+rVV10 relaxation (12 atoms, 72 k-points, 2 steps): 11 s on 16 vCPUs (Intel Xeon).", "Our DFT code, r²SCAN+rVV10 single point with band energies, 2 runs (12 atoms, 72 k-points): 11 s (bands at 34 k-points) and 32 s (bands at 86 k-points) on 16 vCPUs (Intel Xeon).", "Our DFT code, r²SCAN+rVV10 single point with band energies (12 atoms, 72 k-points, bands at 7 k-points): 22 s on 4 vCPUs (Intel Xeon).", "Our DFT code, r²SCAN+rVV10+SOC single point with band energies, 2 runs (12 atoms, 45 k-points): 23 s (with a search for the band edges over many further k-points) and 25 s (bands at 13 k-points) on 16 vCPUs (Intel Xeon).", "Together these used 37 vCPU-minutes."]}}